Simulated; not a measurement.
{"formula": "Ca3MgAl3Ge2", "space_group": "P-62m", "property": "optical response and colour of a metal", "method": {"name": "r²SCAN", "program": "dft", "known_error": "In our tests on 21 metals, its reflectance near 633 nm missed the measured one by 4 percentage points in the median, but by 19 to 28 in copper, TiN and AuAl₂, and in an earlier test by 38 in VN."}, "notes": ["The spectrum is that of independent particles, without local fields or spin–orbit coupling. The free electrons' damping isn't calculated, but taken as 0.1 eV. The transitions between bands are smeared by 0.1 eV, and their lifetimes, which would smooth peaks and dips, are left out.", "A reflectance is a flat surface's at normal incidence, and the colour is that of its mirror reflection in daylight. They and ε are means over polarisations. The film is free-standing and has that mean ε, and the sunlight is AM1.5G. The sphere is far smaller than the wavelength, and a value for a range is a mean over photon energy. The dip is the lowest clear local minimum from 390 to 750 nm, and its place is only rough.", "The lowest plasmon is taken as the first energy at which ε₁ rises through zero with an ε₂ under 2, or under 5 if that zero is sharp. The strongest peak of energy loss can lie far higher. Over 8 eV ε₁ often grazes zero, so the plasmon can be many eV wide, and another zero could have counted. Its energy hasn't been tested against measurement."], "structure": {"cell": {"a": 7.106, "c": 4.543}, "sites": [["Ca", "3f", 0.4332, 0, 0], ["Mg", "1a", 0, 0, 0], ["Al", "3g", 0.7523, 0, 0.5], ["Ge", "2d", "1/3", "2/3", 0.5]], "relaxed_in": "r²SCAN", "starting_structure": "a calculated one from the Alexandria database"}, "values": {"unscreened_plasma_energy_of_free_electrons_eV": 3.2, "polarisation_of_plasmon_and_onset": "none, as they are those of the mean ε", "lowest_plasmon_eV": 13.5, "interband_onset_eV": null, "reflectance_percent": {"450 nm": 57, "550 nm": 63, "633 nm": 59, "650 nm": 58}, "permittivity_at_633_nm": {"ε1": 0.97, "ε2": 28}, "dip_in_reflectance": {"wavelength_nm": 480, "reflectance_percent": 56}, "interband_ε2": {"0.5 eV": 16, "0.75 eV": 17, "1 eV": 43, "1.25 eV": 31, "1.5 eV": 30, "2 eV": 29, "3 eV": 15, "5 eV": 4.6}, "colour_CIELAB": {"L*": 82, "a*": -1, "b*": 4, "C*": 4}, "sunlight_absorbed_by_an_opaque_piece_percent": 42, "daylight_through_a_10_nm_film_percent": 17, "width_of_hyperbolic_range_eV": 0.0, "absorption_of_a_small_sphere_in_water_um2_per_um3": {"400 to 700 nm": 14, "700 to 1350 nm": 4.2}, "mean_interband_ε2_from_800_to_2500_nm": 28}, "ground_state": {"method": "r²SCAN", "program": "dft", "energy_above_hull_meV_per_atom": 90, "magnetic_order": "none"}, "notes_on_the_results": {"notes": ["The free electrons' plasma energy is 3.20 eV (3.2 across c and 3.3 along c). The mean ε₁ first rises through zero at 0.60 eV, but with an ε₂ of 16 that is too damped to count as a plasmon. The lowest zero that is sharp, or has little loss, is the plasmon at 13.50 eV.", "Up to 8 eV, the mean ε₂ of the transitions between bands has a local peak of 42 at 1.0 eV. It is already over 1 at 0.3 eV, the lowest energy that is looked at, so no onset is given. A clear window, in which it stays under 1 just above the plasmon, is looked for only where the plasmon lies under 5 eV.", "At 633 nm, by axis, ε is 3.4 + 30i across c and −3.9 + 24i along c.", "The absorption of a small sphere of it in water has no strong, clear peak between 0.5 and 5 eV, but rises to 133 μm² per μm³ by 5 eV. The sphere's plasmon needs ε₁ near −3.5 and a small ε₂.", "From 3.21 eV to 4.18 eV, ε₁ is negative for one polarisation and positive for another, and that is the widest of several such stretches. But to count as hyperbolic it has to be larger in size than ε₂ in both, and no such range is 0.05 eV wide. Within that stretch it comes nearest at 4.00 eV, where ε is −8.7 + 6.0i across c and 3.7 + 11i along c."]}, "run_times": {"this_property": ["r²SCAN single point with independent-particle optics (9 atoms, 360 k-points, 112 bands, k·p interpolation between the k-points): 71 s on 4 vCPUs (AMD EPYC)."]}}